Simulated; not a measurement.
{"material": "Be on GaP(001)", "family": "semiconductors under one contact", "design": {"semiconductor": "GaP", "face": "(001)", "contact": "Be"}, "name": "Be on GaP(001)", "semiconductor": "GaP", "semiconductor_face": "(001)", "contact": "Be", "contact_structure": "hcp", "contact_space_group": "P6_3/mmc", "spin": "none, so any magnetic order is left out", "terminating_element": null, "segregated_element": null, "method": "Periodic cells of alternating semiconductor and contact, each with two interfaces and its own orientation of the contact, which takes the strain. The learned potential PET-MAD chose each cell's endings and arrangement. Our DFT code then relaxed all but the semiconductor's middle in r²SCAN (PAW, 480 eV). A barrier joins r²SCAN's Fermi level to the bulk's HSE06 band edges through the electrostatic potential in that middle, with spin–orbit coupling in the valence edge. It and the interface energy are means of the cell's two interfaces. The interface energy is against the bulk semiconductor and the strained contact, whose strain energy is the learned potential's, at the chemical potentials given, and against the pure element for any added atoms. A relaxation has settled once its forces are under 0.12 eV/Å and the next step promises under 0.03 eV, or once they are under 0.35 eV/Å and two steps have gained under 0.03 eV.", "check_against_measurements": {"summary": "The calculated electron barriers were compared with 84 published values, for cleanly laid metals and a few silicides on 16 semiconductors, and their difference between two semiconductors under one contact was 0.42 eV off (root mean square), or 0.38 eV without two partly finished cases. Diamond, SiC, GaN and ZnO were then set aside, as their barriers had been 0.6 to 1.2 eV off in separate checks of changing the contact, and on the other eleven it was 0.30 eV off, against 0.58 eV for predicting none, with barriers that were 0.16 eV too low on average, and nearly 0.4 eV on ZnS, ZnTe and CdTe. The difference between two contacts on one III–V crystal was worse than predicting none, and so was that between two nitrides or other such compounds on Si or Ge. On Ge, counting a later comparison, six of the seven contacts that were calculated under 0.35 eV measure 0.49 to 0.60. The ordered alloys, InAs, GaSb, AlSb, AlP, BP, BAs, BeTe, CdSe, the polar faces of CdS, compound contacts on any of these but Si and Ge, hole barriers, interface energies and the effect of changing the face are unchecked.", "properties": {"electron barrier": {"bar": "missed, with an error in a change of 0.42 eV, against a bar of 0.40 and 1.50 for predicting no change, once two partly finished cases are counted", "least_change_taken_as_resolved": "0.45 eV"}}, "failed": {"a barrier's change between two contacts on one III–V crystal": "an error in a change of 0.22 eV, against a bar of 0.40 and 0.17 for predicting no change", "a barrier's change between two nitrides or other such compounds on Si or Ge": "an error in a change of 0.36 eV, against a bar of 0.40 and 0.26 for predicting no change"}}, "notes": ["every interface is clean and at 0 K; the search lets the outer 3 to 4 Å of each crystal mix, which for a reactive metal can take up most or all of the contact, as that may be only 11 Å thick", "the search is short and can miss the lowest arrangement, and the barriers have no image lowering or band bending", "the k-mesh is shifted to leave out the zone's centre, so states at a band's very edge aren't sampled; a negative barrier means that the Fermi level lies in the band, and its size is rough", "VASP supplied the band edges' small steps from the k-mesh to the true extrema, and the spin–orbit shift"], "caution": "Some of these results are doubtful; see the notes after them.", "electron_barrier_eV": 0.98, "hole_barrier_eV": 1.25, "hse06_band_gap_eV": 2.23, "interface_energy_J_per_m2": 1.6, "values_are": "means over the cells", "cells_without_a_result": 0, "barrier_standard_error_eV": 0.08, "barrier_standard_error_is": "from the 0.14 eV by which such a contact's cells usually scatter", "chemical_potentials_against_the_elements_eV": {"Ga": -0.53, "P": -0.53, "Be": 0.0}, "cells": [{"contact_face": "(10-10)", "contact_strains_percent": [3.1, -2.6], "area_angstrom2": 89.1, "formula": "Be124Ga48P54", "electron_barrier_eV": 0.98, "hole_barrier_eV": 1.25, "interface_energy_J_per_m2": 1.5, "rough_electron_barriers_at_the_semiconductors_upper_and_lower_faces_from_the_field_in_its_middle_eV": [0.91, 1.06], "k_mesh": [4, 2, 1], "largest_force_eV_per_angstrom": 0.058, "relaxation_settled": true, "thickest_mixed_layer_angstrom": 0.0, "contact_atoms": 124, "contact_atoms_over_3.6_angstrom_from_the_semiconductors": 78, "structure_from_the_learned_potential": {"lattice_angstrom": [[7.707, 0.0, 0.0], [0.0, 11.561, 0.0], [-1.189, 5.522, 35.399]], "species": ["Be", "Be", "Be", "Be", "Be", "Be", "Be", "Be", "Be", "Be", "Be", "Be", "Be", "Be", "Be", "Be", "Be", "Be", "Be", "Be", "Be", "Be", "Be", "Be", "Be", "Be", "Be", "Be", "Be", "Be", "Be", "Be", "Be", "Be", "Be", "Be", "Be", "Be", "Be", "P", "P", "P", "P", "P", "P", "Ga", "Ga", "Ga", "Ga", "Ga", "Ga", "P", "P", "P", "P", "P", "P", "Ga", "Ga", "Ga", "Ga", "Ga", "Ga", "P", "P", "P", "P", "P", "P", "Ga", "Ga", "Ga", "Ga", "Ga", "Ga", "P", "P", "P", "P", "P", "P", "Ga", "Ga", "Ga", "Ga", "Ga", "Ga", "P", "P", "P", "P", "P", "P", "Ga", "Ga", "Ga", "Ga", "Ga", "Ga", "P", "P", "P", "P", "P", "P", "Ga", "Ga", "Ga", "Ga", "Ga", "Ga", "P", "P", "P", "P", "P", "P", "Ga", "Ga", "Ga", "Ga", "Ga", "Ga", "P", "P", "P", "P", "P", "P", "Ga", "Ga", "Ga", "Ga", "Ga", "Ga", "P", "P", "P", "P", "P", "P", "Be", "Be", "Be", "Be", "Be", "Be", "Be", "Be", "Be", "Be", "Be", "Be", "Be", "Be", "Be", "Be", "Be", "Be", "Be", "Be", "Be", "Be", "Be", "Be", "Be", "Be", "Be", "Be", "Be", "Be", "Be", "Be", "Be", "Be", "Be", "Be", "Be", "Be", "Be", "Be", "Be", "Be", "Be", "Be", "Be", "Be", "Be", "Be", "Be", "Be", "Be", "Be", "Be", "Be", "Be", "Be", "Be", "Be", "Be", "Be", "Be", "Be", "Be", "Be", "Be", "Be", "Be", "Be", "Be", "Be", "Be", "Be", "Be", "Be", "Be", "Be", "Be", "Be", "Be", "Be", "Be", "Be", "Be", "Be", "Be"], "cartesian_positions_angstrom": [[5.11, 7.859, -14.572], [6.462, 3.654, -14.629], [2.275, 4.699, -14.614], [1.588, 6.794, -14.558], [0.874, 8.91, -14.513], [2.995, 2.618, -14.578], [5.789, 5.751, -14.526], [7.181, 1.581, -14.501], [4.392, 9.956, -14.452], [0.189, 11.049, -14.435], [3.679, 0.5, -14.45], [3.372, 7.313, -13.323], [0.49, 4.201, -13.374], [1.273, 2.051, -13.357], [2.602, 9.46, -13.292], [6.835, 8.366, -13.212], [6.133, 10.51, -13.186], [4.012, 5.169, -13.26], [5.45, 1.021, -13.218], [4.745, 3.144, -13.269], [7.548, 6.336, -13.208], [1.94, 11.54, -13.05], [2.5, 3.648, -12.664], [1.365, 7.863, -12.611], [5.41, 6.808, -12.582], [6.147, 4.688, -12.622], [6.807, 2.653, -12.552], [4.778, 8.872, -12.507], [1.94, 5.74, -12.534], [0.455, 9.957, -12.478], [3.418, 1.576, -12.504], [4.044, 10.933, -12.358], [7.537, 0.605, -12.372], [1.714, 1.66, -11.314], [3.55, 7.619, -11.222], [0.283, 3.963, -11.264], [7.428, 7.374, -11.21], [4.099, 4.196, -11.249], [2.15, 9.857, -11.261], [4.098, 9.637, -10.487], [7.493, 1.934, -10.5], [3.735, 2.225, -10.418], [0.116, 9.338, -10.391], [7.702, 5.659, -10.054], [3.861, 5.898, -10.056], [5.653, 1.88, -8.93], [5.907, 9.678, -8.904], [1.913, 2.005, -8.862], [1.926, 5.776, -8.761], [1.921, 9.553, -8.826], [5.78, 5.778, -8.746], [1.929, 0.004, -7.594], [5.783, 11.566, -7.536], [5.726, 3.788, -7.497], [5.838, 7.764, -7.489], [1.871, 3.838, -7.438], [1.985, 7.709, -7.429], [3.846, -0.001, -6.145], [3.829, 3.836, -6.114], [3.92, 7.722, -6.11], [0.012, 0.006, -6.144], [-0.062, 3.84, -6.115], [0.027, 7.725, -6.108], [3.854, 1.927, -4.769], [3.854, 5.781, -4.769], [3.854, 9.634, -4.769], [0.0, 1.927, -4.769], [0.0, 5.781, -4.769], [0.0, 9.634, -4.769], [5.781, 9.634, -3.406], [5.781, 1.927, -3.406], [5.781, 5.781, -3.406], [1.927, 9.634, -3.406], [1.927, 1.927, -3.406], [1.927, 5.781, -3.406], [5.781, 0.0, -2.044], [5.781, 3.854, -2.044], [5.781, 7.708, -2.044], [1.927, 0.0, -2.044], [1.927, 3.854, -2.044], [1.927, 7.708, -2.044], [0.0, 7.708, -0.681], [0.0, 0.0, -0.681], [0.0, 3.854, -0.681], [3.854, 7.708, -0.681], [3.854, 0.0, -0.681], [3.854, 3.854, -0.681], [0.0, 9.634, 0.681], [0.0, 1.927, 0.681], [0.0, 5.781, 0.681], [3.854, 9.634, 0.681], [3.854, 1.927, 0.681], [3.854, 5.781, 0.681], [1.927, 5.781, 2.044], [1.927, 9.634, 2.044], [1.927, 1.927, 2.044], [5.781, 5.781, 2.044], [5.781, 9.634, 2.044], [5.781, 1.927, 2.044], [1.927, 7.708, 3.406], [1.927, 0.0, 3.406], [1.927, 3.854, 3.406], [5.781, 7.708, 3.406], [5.781, 0.0, 3.406], [5.781, 3.854, 3.406], [3.854, 3.854, 4.769], [3.854, 7.708, 4.769], [3.854, 0.0, 4.769], [7.708, 3.854, 4.769], [7.708, 7.708, 4.769], [7.708, 0.0, 4.769], [3.86, 5.798, 6.126], [3.844, 9.616, 6.129], [3.853, 1.925, 6.152], [7.715, 5.795, 6.119], [7.696, 9.62, 6.123], [7.708, 1.924, 6.155], [5.793, 5.839, 7.471], [1.931, 5.833, 7.475], [1.912, 9.581, 7.478], [5.774, 9.581, 7.48], [1.93, 1.928, 7.524], [5.779, 1.928, 7.522], [5.884, 3.929, 8.819], [2.025, 3.926, 8.828], [1.824, 11.49, 8.832], [5.676, 11.491, 8.832], [1.91, 7.705, 8.923], [5.797, 7.704, 8.926], [3.98, 3.988, 10.161], [0.116, 4.006, 10.169], [3.73, 11.398, 10.178], [7.584, 11.413, 10.175], [3.852, 7.705, 10.275], [0.004, 7.702, 10.353], [7.692, 1.929, 11.277], [3.861, 1.927, 11.291], [4.137, 5.829, 11.728], [3.57, 9.576, 11.74], [0.277, 5.772, 11.773], [7.434, 9.626, 11.764], [1.915, 1.952, 12.28], [5.767, 1.857, 12.343], [2.294, 5.714, 12.809], [5.419, 9.676, 12.816], [6.115, 5.821, 12.844], [1.595, 9.593, 12.844], [3.796, 2.301, 13.323], [7.717, 1.879, 13.338], [4.225, 6.464, 14.065], [3.541, 8.763, 14.08], [7.131, 9.749, 14.11], [0.652, 5.48, 14.15], [1.485, 3.357, 14.263], [6.331, 0.331, 14.279], [4.939, 4.35, 14.304], [0.037, 7.605, 14.255], [2.843, 10.851, 14.309], [2.134, 1.368, 14.401], [5.667, 2.337, 14.435], [5.645, 8.152, 14.744], [2.129, 7.067, 14.79], [0.754, 11.335, 14.852], [7.048, 3.895, 14.923], [2.8, 4.995, 14.934], [4.98, 10.257, 14.923], [4.247, 0.811, 15.007], [6.299, 6.004, 14.964], [1.475, 9.214, 14.944], [3.534, 2.918, 15.195], [0.056, 1.834, 15.262], [3.893, 7.596, 16.12], [0.396, 6.533, 16.177], [7.387, 8.679, 16.166], [1.085, 4.423, 16.251], [4.56, 5.48, 16.225], [6.723, 10.798, 16.22], [3.224, 9.72, 16.201], [2.475, 0.287, 16.284], [5.338, 3.404, 16.337], [5.973, 1.303, 16.348], [1.802, 2.374, 16.377], [5.302, 9.181, 16.849], [1.796, 8.129, 16.837], [5.987, 7.09, 16.845], [4.602, 11.272, 16.926], [1.119, 10.224, 16.876], [3.898, 1.833, 17.005], [0.395, 0.763, 17.006], [3.19, 3.961, 17.0], [7.401, 2.898, 17.028], [2.475, 6.043, 16.896], [6.683, 5.007, 16.933], [3.553, 8.65, 18.163], [0.042, 7.596, 18.164], [4.243, 6.542, 18.179], [2.843, 10.763, 18.219], [7.05, 9.714, 18.166], [2.146, 1.305, 18.282], [6.338, 0.258, 18.258], [1.448, 3.414, 18.286], [5.644, 2.366, 18.299], [0.74, 5.5, 18.23], [4.956, 4.462, 18.266], [4.95, 10.224, 18.842], [1.446, 9.172, 18.826], [5.641, 8.132, 18.832], [4.251, 0.756, 18.899], [0.748, 11.27, 18.877], [3.553, 2.89, 18.946], [0.045, 1.826, 18.925], [2.835, 5.001, 18.928], [7.046, 3.948, 18.935], [2.146, 7.086, 18.852], [6.347, 6.047, 18.902], [3.202, 9.69, 20.146], [7.401, 8.648, 20.137], [3.9, 7.575, 20.157], [2.496, 0.238, 20.189], [6.692, 10.763, 20.162], [1.789, 2.358, 20.227], [5.992, 1.314, 20.211], [1.089, 4.462, 20.219], [5.304, 3.432, 20.24], [0.407, 6.55, 20.16], [4.602, 5.503, 20.219]]}, "structure_relaxed_in_r2scan": {"lattice_angstrom": [[7.707, 0.0, 0.0], [0.0, 11.561, 0.0], [-1.173, 5.51, 35.38]], "species": ["Be", "Be", "Be", "Be", "Be", "Be", "Be", "Be", "Be", "Be", "Be", "Be", "Be", "Be", "Be", "Be", "Be", "Be", "Be", "Be", "Be", "Be", "Be", "Be", "Be", "Be", "Be", "Be", "Be", "Be", "Be", "Be", "Be", "Be", "Be", "Be", "Be", "Be", "Be", "P", "P", "P", "P", "P", "P", "Ga", "Ga", "Ga", "Ga", "Ga", "Ga", "P", "P", "P", "P", "P", "P", "Ga", "Ga", "Ga", "Ga", "Ga", "Ga", "P", "P", "P", "P", "P", "P", "Ga", "Ga", "Ga", "Ga", "Ga", "Ga", "P", "P", "P", "P", "P", "P", "Ga", "Ga", "Ga", "Ga", "Ga", "Ga", "P", "P", "P", "P", "P", "P", "Ga", "Ga", "Ga", "Ga", "Ga", "Ga", "P", "P", "P", "P", "P", "P", "Ga", "Ga", "Ga", "Ga", "Ga", "Ga", "P", "P", "P", "P", "P", "P", "Ga", "Ga", "Ga", "Ga", "Ga", "Ga", "P", "P", "P", "P", "P", "P", "Ga", "Ga", "Ga", "Ga", "Ga", "Ga", "P", "P", "P", "P", "P", "P", "Be", "Be", "Be", "Be", "Be", "Be", "Be", "Be", "Be", "Be", "Be", "Be", "Be", "Be", "Be", "Be", "Be", "Be", "Be", "Be", "Be", "Be", "Be", "Be", "Be", "Be", "Be", "Be", "Be", "Be", "Be", "Be", "Be", "Be", "Be", "Be", "Be", "Be", "Be", "Be", "Be", "Be", "Be", "Be", "Be", "Be", "Be", "Be", "Be", "Be", "Be", "Be", "Be", "Be", "Be", "Be", "Be", "Be", "Be", "Be", "Be", "Be", "Be", "Be", "Be", "Be", "Be", "Be", "Be", "Be", "Be", "Be", "Be", "Be", "Be", "Be", "Be", "Be", "Be", "Be", "Be", "Be", "Be", "Be", "Be"], "cartesian_positions_angstrom": [[5.097, 7.865, -14.591], [6.462, 3.658, -14.669], [2.268, 4.701, -14.638], [1.581, 6.805, -14.575], [0.865, 8.909, -14.533], [2.985, 2.628, -14.626], [5.777, 5.761, -14.527], [7.17, 1.579, -14.527], [4.386, 9.971, -14.452], [0.175, 11.049, -14.445], [3.678, 0.516, -14.479], [3.379, 7.309, -13.333], [0.473, 4.21, -13.395], [1.26, 2.059, -13.399], [2.606, 9.45, -13.316], [6.832, 8.375, -13.216], [6.128, 10.503, -13.196], [3.998, 5.178, -13.252], [5.449, 1.024, -13.242], [4.731, 3.139, -13.305], [7.554, 6.342, -13.205], [1.938, 11.54, -13.063], [2.485, 3.645, -12.712], [1.376, 7.863, -12.648], [5.411, 6.83, -12.574], [6.138, 4.68, -12.628], [6.809, 2.648, -12.604], [4.764, 8.883, -12.55], [1.934, 5.744, -12.585], [0.439, 9.955, -12.48], [3.425, 1.579, -12.52], [4.04, 10.938, -12.384], [7.529, 0.604, -12.409], [1.708, 1.714, -11.374], [3.564, 7.635, -11.248], [0.267, 3.937, -11.294], [7.502, 7.399, -11.212], [4.009, 4.169, -11.246], [2.147, 9.821, -11.311], [4.047, 9.628, -10.429], [7.525, 1.934, -10.469], [3.727, 2.232, -10.387], [0.131, 9.327, -10.348], [7.708, 5.65, -10.094], [3.864, 5.901, -10.09], [5.648, 1.88, -8.949], [5.916, 9.673, -8.919], [1.904, 1.987, -8.862], [1.93, 5.774, -8.78], [1.953, 9.568, -8.827], [5.785, 5.772, -8.766], [1.929, 0.004, -7.564], [5.784, 11.565, -7.536], [5.723, 3.792, -7.502], [5.846, 7.753, -7.495], [1.871, 3.844, -7.44], [1.988, 7.7, -7.429], [3.851, -0.001, -6.154], [3.827, 3.832, -6.126], [3.924, 7.721, -6.123], [0.008, 0.006, -6.154], [-0.063, 3.836, -6.128], [0.032, 7.725, -6.12], [3.854, 1.927, -4.769], [3.854, 5.781, -4.769], [3.854, 9.634, -4.769], [0.0, 1.927, -4.769], [0.0, 5.781, -4.769], [0.0, 9.634, -4.769], [5.781, 9.634, -3.406], [5.781, 1.927, -3.406], [5.781, 5.781, -3.406], [1.927, 9.634, -3.406], [1.927, 1.927, -3.406], [1.927, 5.781, -3.406], [5.781, 0.0, -2.044], [5.781, 3.854, -2.044], [5.781, 7.708, -2.044], [1.927, 0.0, -2.044], [1.927, 3.854, -2.044], [1.927, 7.708, -2.044], [0.0, 7.708, -0.681], [0.0, 0.0, -0.681], [0.0, 3.854, -0.681], [3.854, 7.708, -0.681], [3.854, 0.0, -0.681], [3.854, 3.854, -0.681], [0.0, 9.634, 0.681], [0.0, 1.927, 0.681], [0.0, 5.781, 0.681], [3.854, 9.634, 0.681], [3.854, 1.927, 0.681], [3.854, 5.781, 0.681], [1.927, 5.781, 2.044], [1.927, 9.634, 2.044], [1.927, 1.927, 2.044], [5.781, 5.781, 2.044], [5.781, 9.634, 2.044], [5.781, 1.927, 2.044], [1.927, 7.708, 3.406], [1.927, 0.0, 3.406], [1.927, 3.854, 3.406], [5.781, 7.708, 3.406], [5.781, 0.0, 3.406], [5.781, 3.854, 3.406], [3.854, 3.854, 4.769], [3.854, 7.708, 4.769], [3.854, 0.0, 4.769], [7.708, 3.854, 4.769], [7.708, 7.708, 4.769], [7.708, 0.0, 4.769], [3.858, 5.798, 6.128], [3.842, 9.619, 6.13], [3.85, 1.927, 6.154], [7.714, 5.796, 6.124], [7.693, 9.624, 6.128], [7.706, 1.926, 6.157], [5.789, 5.836, 7.483], [1.929, 5.831, 7.489], [1.91, 9.59, 7.489], [5.767, 9.591, 7.495], [1.927, 1.932, 7.537], [5.774, 1.926, 7.535], [5.874, 3.926, 8.828], [2.013, 3.926, 8.844], [1.828, 11.498, 8.846], [5.677, 11.498, 8.855], [1.902, 7.713, 8.927], [5.786, 7.71, 8.931], [3.973, 3.983, 10.186], [0.1, 3.996, 10.202], [3.725, 11.425, 10.22], [7.592, 11.43, 10.209], [3.838, 7.708, 10.301], [-0.008, 7.702, 10.373], [7.681, 1.933, 11.304], [3.852, 1.941, 11.32], [4.123, 5.838, 11.743], [3.565, 9.581, 11.774], [0.264, 5.779, 11.779], [7.427, 9.627, 11.768], [1.899, 1.987, 12.322], [5.755, 1.832, 12.384], [2.281, 5.65, 12.824], [5.419, 9.766, 12.836], [6.109, 5.77, 12.87], [1.575, 9.651, 12.871], [3.784, 2.355, 13.356], [7.71, 1.89, 13.373], [4.235, 6.436, 14.06], [3.535, 8.777, 14.075], [7.114, 9.755, 14.136], [0.672, 5.452, 14.191], [1.505, 3.34, 14.251], [6.313, 0.342, 14.269], [4.959, 4.314, 14.34], [0.041, 7.594, 14.291], [2.823, 10.87, 14.345], [2.141, 1.362, 14.391], [5.672, 2.331, 14.435], [5.644, 8.152, 14.727], [2.13, 7.056, 14.775], [0.744, 11.36, 14.816], [7.062, 3.863, 14.892], [2.819, 4.958, 14.925], [4.976, 10.282, 14.916], [4.238, 0.83, 14.985], [6.306, 5.984, 14.962], [1.461, 9.216, 14.936], [3.535, 2.897, 15.219], [0.062, 1.833, 15.272], [3.9, 7.583, 16.094], [0.405, 6.518, 16.175], [7.387, 8.684, 16.164], [1.092, 4.392, 16.252], [4.579, 5.454, 16.235], [6.72, 10.812, 16.22], [3.219, 9.724, 16.19], [2.478, 0.297, 16.282], [5.341, 3.392, 16.329], [5.974, 1.292, 16.331], [1.806, 2.367, 16.372], [5.3, 9.189, 16.81], [1.799, 8.127, 16.799], [5.989, 7.084, 16.809], [4.597, 11.285, 16.908], [1.112, 10.242, 16.847], [3.903, 1.825, 16.999], [0.394, 0.775, 17.006], [3.193, 3.941, 16.996], [7.404, 2.878, 17.025], [2.481, 6.025, 16.864], [6.701, 4.977, 16.909], [3.562, 8.639, 18.143], [0.048, 7.587, 18.149], [4.247, 6.538, 18.161], [2.852, 10.765, 18.208], [7.054, 9.71, 18.156], [2.158, 1.299, 18.281], [6.343, 0.259, 18.24], [1.448, 3.407, 18.274], [5.645, 2.361, 18.296], [0.744, 5.486, 18.217], [4.96, 4.442, 18.258], [4.952, 10.224, 18.808], [1.449, 9.171, 18.782], [5.65, 8.127, 18.78], [4.249, 0.758, 18.884], [0.75, 11.272, 18.856], [3.554, 2.886, 18.924], [0.049, 1.823, 18.913], [2.846, 4.987, 18.903], [7.05, 3.944, 18.922], [2.153, 7.076, 18.815], [6.352, 6.035, 18.861], [3.208, 9.685, 20.133], [7.402, 8.643, 20.106], [3.914, 7.573, 20.114], [2.514, 0.226, 20.178], [6.684, 10.768, 20.151], [1.8, 2.348, 20.219], [6.002, 1.305, 20.206], [1.096, 4.448, 20.203], [5.303, 3.415, 20.214], [0.416, 6.539, 20.128], [4.612, 5.49, 20.196]]}}, {"contact_face": "(0001)", "contact_strains_percent": [2.1, -1.7], "area_angstrom2": 89.1, "formula": "Be161Ga48P48", "electron_barrier_eV": 1.06, "hole_barrier_eV": 1.18, "interface_energy_J_per_m2": 1.72, "k_mesh": [4, 2, 1], "largest_force_eV_per_angstrom": 0.088, "relaxation_settled": true, "thickest_mixed_layer_angstrom": 0.0, "contact_atoms": 161, "contact_atoms_over_3.6_angstrom_from_the_semiconductors": 118, "structure_from_the_learned_potential": {"lattice_angstrom": [[7.707, 0.0, 0.0], [0.0, 11.561, 0.0], [3.047, -3.518, 36.832]], "species": ["Be", "Be", "Be", "Be", "Be", "Be", "Be", "Be", "Be", "Be", "Be", "Be", "Be", "Be", "Be", "Be", "Be", "Be", "Be", "Be", "Be", "Be", "Be", "Be", "Be", "Be", "Be", "Be", "Be", "Be", "Be", "Be", "Be", "Be", "Be", "Be", "Be", "Be", "Be", "Be", "P", "P", "P", "P", "P", "P", "Be", "Ga", "Ga", "Ga", "Ga", "Ga", "Ga", "P", "P", "P", "P", "P", "P", "Ga", "Ga", "Ga", "Ga", "Ga", "Ga", "P", "P", "P", "P", "P", "P", "Ga", "Ga", "Ga", "Ga", "Ga", "Ga", "P", "P", "P", "P", "P", "P", "Ga", "Ga", "Ga", "Ga", "Ga", "Ga", "P", "P", "P", "P", "P", "P", "Ga", "Ga", "Ga", "Ga", "Ga", "Ga", "P", "P", "P", "P", "P", "P", "Ga", "Ga", "Ga", "Ga", "Ga", "Ga", "P", "P", "P", "P", "P", "P", "Ga", "Ga", "Ga", "Ga", "Ga", "Ga", "P", "P", "P", "P", "P", "P", "Ga", "Ga", "Ga", "Ga", "Ga", "Ga", "Be", "Be", "Be", "Be", "Be", "Be", "Be", "Be", "Be", "Be", "Be", "Be", "Be", "Be", "Be", "Be", "Be", "Be", "Be", "Be", "Be", "Be", "Be", "Be", "Be", "Be", "Be", "Be", "Be", "Be", "Be", "Be", "Be", "Be", "Be", "Be", "Be", "Be", "Be", "Be", "Be", "Be", "Be", "Be", "Be", "Be", "Be", "Be", "Be", "Be", "Be", "Be", "Be", "Be", "Be", "Be", "Be", "Be", "Be", "Be", "Be", "Be", "Be", "Be", "Be", "Be", "Be", "Be", "Be", "Be", "Be", "Be", "Be", "Be", "Be", "Be", "Be", "Be", "Be", "Be", "Be", "Be", "Be", "Be", "Be", "Be", "Be", "Be", "Be", "Be", "Be", "Be", "Be", "Be", "Be", "Be", "Be", "Be", "Be", "Be", "Be", "Be", "Be", "Be", "Be", "Be", "Be", "Be", "Be", "Be", "Be", "Be", "Be", "Be", "Be", "Be", "Be", "Be", "Be", "Be"], "cartesian_positions_angstrom": [[7.468, 9.245, -13.85], [7.468, 2.306, -13.849], [3.618, 9.251, -13.855], [3.618, 2.3, -13.854], [1.684, 10.401, -13.864], [5.546, 1.156, -13.853], [1.684, 1.15, -13.863], [5.546, 10.395, -13.852], [3.629, 11.556, -13.875], [1.679, 5.776, -13.801], [5.525, 5.776, -13.794], [1.69, 8.09, -13.81], [1.689, 3.461, -13.809], [3.628, 6.953, -13.792], [7.486, 4.604, -13.789], [7.488, 6.949, -13.789], [3.627, 4.598, -13.792], [5.543, 8.086, -13.806], [7.494, 11.556, -13.798], [5.542, 3.464, -13.805], [6.868, 5.78, -12.064], [1.069, 9.263, -12.085], [1.068, 2.287, -12.084], [3.01, 5.781, -12.064], [2.981, 1.098, -12.12], [2.981, 10.451, -12.12], [4.935, 11.555, -12.118], [4.939, 2.285, -12.066], [4.939, 9.262, -12.066], [6.829, 1.094, -12.036], [6.83, 10.453, -12.04], [1.102, 4.603, -11.955], [4.938, 6.935, -11.955], [4.94, 4.612, -11.955], [1.1, 6.947, -11.955], [1.121, 11.554, -11.993], [6.856, 8.112, -11.927], [3.003, 8.154, -11.951], [3.003, 3.395, -11.948], [6.856, 3.438, -11.931], [7.526, 2.118, -10.288], [7.53, 9.439, -10.288], [0.332, 5.769, -10.265], [4.164, 5.763, -10.248], [3.71, 1.987, -10.207], [3.714, 9.562, -10.207], [3.017, 11.555, -10.361], [1.739, 9.507, -8.85], [1.738, 2.054, -8.851], [2.178, 5.778, -8.852], [6.047, 5.778, -8.869], [5.697, 9.591, -8.834], [5.695, 1.966, -8.833], [1.85, -0.001, -7.593], [5.725, -0.003, -7.535], [5.816, 3.874, -7.48], [5.822, 7.683, -7.481], [1.953, 3.892, -7.451], [1.96, 7.667, -7.452], [3.798, 0.001, -6.155], [3.889, 3.857, -6.106], [3.893, 7.706, -6.106], [-0.048, 0.001, -6.138], [0.016, 3.861, -6.1], [0.02, 7.702, -6.1], [3.854, 1.927, -4.769], [3.854, 5.781, -4.769], [3.854, 9.634, -4.769], [0.0, 1.927, -4.769], [0.0, 5.781, -4.769], [0.0, 9.634, -4.769], [5.781, 9.634, -3.406], [5.781, 1.927, -3.406], [5.781, 5.781, -3.406], [1.927, 9.634, -3.406], [1.927, 1.927, -3.406], [1.927, 5.781, -3.406], [5.781, 0.0, -2.044], [5.781, 3.854, -2.044], [5.781, 7.708, -2.044], [1.927, 0.0, -2.044], [1.927, 3.854, -2.044], [1.927, 7.708, -2.044], [0.0, 7.708, -0.681], [0.0, 0.0, -0.681], [0.0, 3.854, -0.681], [3.854, 7.708, -0.681], [3.854, 0.0, -0.681], [3.854, 3.854, -0.681], [0.0, 9.634, 0.681], [0.0, 1.927, 0.681], [0.0, 5.781, 0.681], [3.854, 9.634, 0.681], [3.854, 1.927, 0.681], [3.854, 5.781, 0.681], [1.927, 5.781, 2.044], [1.927, 9.634, 2.044], [1.927, 1.927, 2.044], [5.781, 5.781, 2.044], [5.781, 9.634, 2.044], [5.781, 1.927, 2.044], [1.927, 7.708, 3.406], [1.927, 0.0, 3.406], [1.927, 3.854, 3.406], [5.781, 7.708, 3.406], [5.781, 0.0, 3.406], [5.781, 3.854, 3.406], [3.854, 3.854, 4.769], [3.854, 7.708, 4.769], [3.854, 0.0, 4.769], [7.708, 3.854, 4.769], [7.708, 7.708, 4.769], [7.708, 0.0, 4.769], [3.866, 5.779, 6.148], [3.848, 9.634, 6.133], [3.845, 1.925, 6.136], [7.72, 5.779, 6.148], [7.701, 9.634, 6.133], [7.698, 1.925, 6.136], [5.773, 9.635, 7.475], [1.92, 9.635, 7.475], [5.77, 1.925, 7.48], [1.916, 1.925, 7.48], [5.797, 5.779, 7.501], [1.944, 5.779, 7.501], [5.748, 11.558, 8.866], [1.894, 11.558, 8.866], [1.947, 7.722, 8.878], [5.794, 3.838, 8.885], [5.801, 7.722, 8.878], [1.94, 3.838, 8.885], [3.814, 11.544, 10.249], [7.668, 11.544, 10.249], [0.028, 7.772, 10.258], [3.882, 7.772, 10.258], [3.873, 3.788, 10.266], [0.019, 3.788, 10.266], [6.714, 5.73, 12.197], [2.86, 5.73, 12.197], [0.897, 2.265, 12.226], [4.751, 2.265, 12.226], [4.753, 9.203, 12.227], [0.899, 9.203, 12.228], [2.836, 10.362, 12.243], [6.69, 10.362, 12.242], [2.834, 1.107, 12.254], [6.688, 1.107, 12.254], [0.92, 6.876, 12.3], [4.774, 6.876, 12.3], [0.923, 4.588, 12.312], [4.777, 4.588, 12.312], [2.828, 8.038, 12.313], [2.829, 3.424, 12.318], [6.682, 8.038, 12.312], [6.683, 3.424, 12.317], [0.924, 11.517, 12.333], [4.778, 11.517, 12.333], [0.271, 10.347, 14.067], [4.125, 10.347, 14.067], [4.125, 1.115, 14.072], [0.271, 1.115, 14.072], [0.274, 5.73, 14.074], [4.127, 5.73, 14.074], [2.205, 2.26, 14.082], [2.206, 9.201, 14.076], [6.06, 9.201, 14.075], [6.059, 2.26, 14.082], [6.068, 6.88, 14.081], [2.215, 6.88, 14.082], [2.216, 4.579, 14.088], [6.07, 4.579, 14.088], [6.071, 11.512, 14.088], [2.218, 11.512, 14.088], [0.281, 3.417, 14.095], [4.135, 3.417, 14.095], [4.136, 8.043, 14.09], [0.282, 8.043, 14.089], [2.819, 3.416, 15.881], [6.672, 3.416, 15.881], [4.744, 4.571, 15.88], [2.819, 5.728, 15.87], [0.891, 4.571, 15.88], [6.673, 5.728, 15.87], [4.744, 6.884, 15.874], [2.818, 8.041, 15.874], [0.89, 6.884, 15.874], [6.672, 8.041, 15.872], [4.742, 9.198, 15.866], [2.817, 10.354, 15.869], [0.888, 9.198, 15.866], [6.671, 10.354, 15.868], [4.742, 11.51, 15.875], [2.818, 1.104, 15.875], [0.888, 11.51, 15.875], [6.671, 1.104, 15.875], [4.743, 2.259, 15.873], [0.889, 2.259, 15.873], [2.208, 4.57, 17.662], [6.062, 4.57, 17.661], [4.134, 5.726, 17.656], [2.209, 6.883, 17.653], [0.281, 5.726, 17.656], [6.062, 6.883, 17.65], [4.134, 8.04, 17.654], [2.208, 9.198, 17.65], [0.281, 8.04, 17.652], [6.062, 9.198, 17.647], [4.133, 10.355, 17.653], [2.206, 11.51, 17.66], [0.28, 10.355, 17.653], [6.06, 11.511, 17.659], [4.133, 1.104, 17.662], [2.207, 2.259, 17.661], [0.279, 1.104, 17.662], [6.061, 2.259, 17.66], [4.134, 3.414, 17.666], [0.28, 3.414, 17.666], [2.817, 3.412, 19.451], [6.671, 3.412, 19.449], [4.741, 4.568, 19.449], [2.814, 5.724, 19.435], [0.888, 4.567, 19.45], [6.669, 5.724, 19.433], [4.74, 6.881, 19.43], [2.812, 8.04, 19.437], [0.888, 6.88, 19.431], [6.668, 8.04, 19.425], [4.74, 9.199, 19.429], [2.814, 10.354, 19.434], [0.888, 9.2, 19.429], [6.669, 10.354, 19.432], [4.741, 11.51, 19.448], [2.817, 1.104, 19.449], [0.888, 11.511, 19.449], [6.67, 1.105, 19.448], [4.744, 2.258, 19.448], [0.89, 2.258, 19.45], [2.207, 4.565, 21.237], [6.06, 4.565, 21.233], [4.127, 5.723, 21.214], [2.205, 6.881, 21.214], [0.276, 5.725, 21.217], [6.056, 6.878, 21.198], [4.127, 8.039, 21.204], [2.205, 9.196, 21.213], [0.28, 8.038, 21.191], [6.056, 9.198, 21.198], [4.127, 10.354, 21.214], [2.207, 11.512, 21.237], [0.276, 10.352, 21.217], [6.06, 11.512, 21.234], [4.13, 1.107, 21.239], [2.205, 2.258, 21.239], [0.275, 1.105, 21.24], [6.061, 2.258, 21.237], [4.13, 3.409, 21.239], [0.276, 3.41, 21.241]]}, "structure_relaxed_in_r2scan": {"lattice_angstrom": [[7.707, 0.0, 0.0], [0.0, 11.561, 0.0], [3.084, -3.517, 36.881]], "species": ["Be", "Be", "Be", "Be", "Be", "Be", "Be", "Be", "Be", "Be", "Be", "Be", "Be", "Be", "Be", "Be", "Be", "Be", "Be", "Be", "Be", "Be", "Be", "Be", "Be", "Be", "Be", "Be", "Be", "Be", "Be", "Be", "Be", "Be", "Be", "Be", "Be", "Be", "Be", "Be", "P", "P", "P", "P", "P", "P", "Be", "Ga", "Ga", "Ga", "Ga", "Ga", "Ga", "P", "P", "P", "P", "P", "P", "Ga", "Ga", "Ga", "Ga", "Ga", "Ga", "P", "P", "P", "P", "P", "P", "Ga", "Ga", "Ga", "Ga", "Ga", "Ga", "P", "P", "P", "P", "P", "P", "Ga", "Ga", "Ga", "Ga", "Ga", "Ga", "P", "P", "P", "P", "P", "P", "Ga", "Ga", "Ga", "Ga", "Ga", "Ga", "P", "P", "P", "P", "P", "P", "Ga", "Ga", "Ga", "Ga", "Ga", "Ga", "P", "P", "P", "P", "P", "P", "Ga", "Ga", "Ga", "Ga", "Ga", "Ga", "P", "P", "P", "P", "P", "P", "Ga", "Ga", "Ga", "Ga", "Ga", "Ga", "Be", "Be", "Be", "Be", "Be", "Be", "Be", "Be", "Be", "Be", "Be", "Be", "Be", "Be", "Be", "Be", "Be", "Be", "Be", "Be", "Be", "Be", "Be", "Be", "Be", "Be", "Be", "Be", "Be", "Be", "Be", "Be", "Be", "Be", "Be", "Be", "Be", "Be", "Be", "Be", "Be", "Be", "Be", "Be", "Be", "Be", "Be", "Be", "Be", "Be", "Be", "Be", "Be", "Be", "Be", "Be", "Be", "Be", "Be", "Be", "Be", "Be", "Be", "Be", "Be", "Be", "Be", "Be", "Be", "Be", "Be", "Be", "Be", "Be", "Be", "Be", "Be", "Be", "Be", "Be", "Be", "Be", "Be", "Be", "Be", "Be", "Be", "Be", "Be", "Be", "Be", "Be", "Be", "Be", "Be", "Be", "Be", "Be", "Be", "Be", "Be", "Be", "Be", "Be", "Be", "Be", "Be", "Be", "Be", "Be", "Be", "Be", "Be", "Be", "Be", "Be", "Be", "Be", "Be", "Be"], "cartesian_positions_angstrom": [[7.448, 9.257, -13.873], [7.448, 2.297, -13.872], [3.6, 9.254, -13.88], [3.599, 2.298, -13.879], [1.664, 10.402, -13.904], [5.528, 1.16, -13.893], [1.664, 1.151, -13.905], [5.528, 10.394, -13.891], [3.617, 11.557, -13.921], [1.668, 5.776, -13.82], [5.521, 5.776, -13.822], [1.677, 8.088, -13.821], [1.676, 3.464, -13.821], [3.616, 6.949, -13.81], [7.475, 4.603, -13.812], [7.476, 6.949, -13.811], [3.615, 4.603, -13.812], [5.533, 8.088, -13.812], [7.482, 11.558, -13.82], [5.532, 3.464, -13.812], [6.86, 5.776, -12.084], [1.053, 9.297, -12.131], [1.052, 2.254, -12.13], [2.995, 5.775, -12.088], [2.956, 1.109, -12.184], [2.958, 10.444, -12.184], [4.932, 11.558, -12.172], [4.919, 2.254, -12.108], [4.92, 9.297, -12.108], [6.809, 1.093, -12.066], [6.81, 10.46, -12.069], [1.087, 4.585, -11.976], [4.929, 6.945, -11.987], [4.928, 4.607, -11.987], [1.088, 6.967, -11.978], [1.128, 11.556, -12.074], [6.829, 8.132, -11.981], [2.982, 8.153, -12.004], [2.98, 3.399, -12.006], [6.827, 3.419, -11.982], [7.498, 2.147, -10.306], [7.499, 9.411, -10.308], [0.41, 5.778, -10.283], [4.241, 5.778, -10.273], [3.696, 2.014, -10.194], [3.697, 9.542, -10.196], [3.206, 11.558, -10.483], [1.713, 9.512, -8.863], [1.712, 2.048, -8.863], [2.24, 5.779, -8.872], [6.122, 5.778, -8.886], [5.68, 9.592, -8.837], [5.678, 1.966, -8.836], [1.831, -0.001, -7.576], [5.723, -0.002, -7.517], [5.831, 3.879, -7.474], [5.832, 7.678, -7.476], [1.969, 3.893, -7.45], [1.97, 7.667, -7.451], [3.783, -0.001, -6.17], [3.9, 3.856, -6.116], [3.901, 7.705, -6.116], [-0.05, -0.0, -6.147], [0.028, 3.861, -6.11], [0.029, 7.7, -6.111], [3.854, 1.927, -4.769], [3.854, 5.781, -4.769], [3.854, 9.634, -4.769], [0.0, 1.927, -4.769], [0.0, 5.781, -4.769], [0.0, 9.634, -4.769], [5.781, 9.634, -3.406], [5.781, 1.927, -3.406], [5.781, 5.781, -3.406], [1.927, 9.634, -3.406], [1.927, 1.927, -3.406], [1.927, 5.781, -3.406], [5.781, 0.0, -2.044], [5.781, 3.854, -2.044], [5.781, 7.708, -2.044], [1.927, 0.0, -2.044], [1.927, 3.854, -2.044], [1.927, 7.708, -2.044], [0.0, 7.708, -0.681], [0.0, 0.0, -0.681], [0.0, 3.854, -0.681], [3.854, 7.708, -0.681], [3.854, 0.0, -0.681], [3.854, 3.854, -0.681], [0.0, 9.634, 0.681], [0.0, 1.927, 0.681], [0.0, 5.781, 0.681], [3.854, 9.634, 0.681], [3.854, 1.927, 0.681], [3.854, 5.781, 0.681], [1.927, 5.781, 2.044], [1.927, 9.634, 2.044], [1.927, 1.927, 2.044], [5.781, 5.781, 2.044], [5.781, 9.634, 2.044], [5.781, 1.927, 2.044], [1.927, 7.708, 3.406], [1.927, 0.0, 3.406], [1.927, 3.854, 3.406], [5.781, 7.708, 3.406], [5.781, 0.0, 3.406], [5.781, 3.854, 3.406], [3.854, 3.854, 4.769], [3.854, 7.708, 4.769], [3.854, 0.0, 4.769], [7.708, 3.854, 4.769], [7.708, 7.708, 4.769], [7.708, 0.0, 4.769], [3.854, 5.781, 6.128], [3.841, 9.634, 6.126], [3.835, 1.928, 6.133], [7.708, 5.78, 6.128], [7.695, 9.635, 6.13], [7.688, 1.928, 6.13], [5.762, 9.635, 7.486], [1.914, 9.634, 7.487], [5.76, 1.929, 7.492], [1.901, 1.929, 7.491], [5.781, 5.786, 7.484], [1.928, 5.783, 7.484], [5.732, 11.56, 8.866], [1.878, 11.56, 8.866], [1.927, 7.706, 8.864], [5.765, 3.864, 8.868], [5.78, 7.709, 8.866], [1.911, 3.86, 8.869], [3.793, 11.568, 10.269], [7.646, 11.531, 10.269], [0.003, 7.71, 10.267], [3.854, 7.691, 10.268], [3.838, 3.858, 10.272], [-0.018, 3.892, 10.273], [6.698, 5.732, 12.194], [2.845, 5.728, 12.193], [0.906, 2.257, 12.238], [4.76, 2.256, 12.222], [4.764, 9.203, 12.23], [0.911, 9.204, 12.222], [2.826, 10.355, 12.252], [6.677, 10.35, 12.254], [2.825, 1.102, 12.271], [6.682, 1.1, 12.266], [0.927, 6.871, 12.294], [4.781, 6.871, 12.299], [0.929, 4.585, 12.319], [4.783, 4.588, 12.317], [2.812, 8.044, 12.326], [2.816, 3.416, 12.327], [6.665, 8.043, 12.329], [6.672, 3.416, 12.324], [0.927, 11.51, 12.347], [4.781, 11.504, 12.346], [0.273, 10.342, 14.072], [4.126, 10.344, 14.074], [4.129, 1.111, 14.08], [0.274, 1.108, 14.081], [0.271, 5.734, 14.064], [4.125, 5.732, 14.064], [2.211, 2.259, 14.09], [2.21, 9.199, 14.088], [6.062, 9.2, 14.086], [6.064, 2.258, 14.09], [6.071, 6.878, 14.09], [2.218, 6.88, 14.091], [2.222, 4.58, 14.097], [6.076, 4.579, 14.096], [6.079, 11.506, 14.098], [2.225, 11.506, 14.099], [0.282, 3.415, 14.093], [4.136, 3.412, 14.092], [4.138, 8.043, 14.085], [0.286, 8.043, 14.086], [2.832, 3.418, 15.881], [6.685, 3.418, 15.881], [4.761, 4.575, 15.878], [2.836, 5.73, 15.866], [0.907, 4.576, 15.88], [6.689, 5.731, 15.867], [4.761, 6.882, 15.868], [2.829, 8.041, 15.881], [0.908, 6.884, 15.868], [6.682, 8.041, 15.877], [4.761, 9.198, 15.864], [2.832, 10.352, 15.871], [0.908, 9.197, 15.864], [6.686, 10.35, 15.871], [4.76, 11.508, 15.878], [2.833, 1.102, 15.878], [0.906, 11.507, 15.88], [6.687, 1.102, 15.877], [4.759, 2.259, 15.872], [0.904, 2.259, 15.875], [2.212, 4.572, 17.671], [6.066, 4.572, 17.67], [4.133, 5.73, 17.657], [2.21, 6.883, 17.662], [0.28, 5.731, 17.657], [6.063, 6.883, 17.658], [4.138, 8.04, 17.656], [2.209, 9.198, 17.662], [0.284, 8.041, 17.656], [6.063, 9.198, 17.659], [4.133, 10.351, 17.658], [2.211, 11.508, 17.671], [0.281, 10.35, 17.657], [6.065, 11.508, 17.669], [4.134, 1.106, 17.668], [2.21, 2.26, 17.669], [0.281, 1.104, 17.669], [6.064, 2.26, 17.669], [4.134, 3.413, 17.67], [0.281, 3.416, 17.672], [2.836, 3.414, 19.465], [6.688, 3.415, 19.466], [4.758, 4.569, 19.462], [2.832, 5.727, 19.446], [0.906, 4.572, 19.466], [6.685, 5.726, 19.446], [4.755, 6.882, 19.436], [2.829, 8.04, 19.461], [0.904, 6.882, 19.44], [6.682, 8.04, 19.445], [4.754, 9.199, 19.434], [2.831, 10.355, 19.448], [0.903, 9.199, 19.438], [6.685, 10.356, 19.447], [4.757, 11.512, 19.462], [2.836, 1.104, 19.463], [0.906, 11.509, 19.466], [6.688, 1.105, 19.464], [4.758, 2.26, 19.459], [0.906, 2.26, 19.462], [2.21, 4.567, 21.261], [6.063, 4.566, 21.255], [4.136, 5.722, 21.233], [2.209, 6.885, 21.236], [0.287, 5.726, 21.234], [6.063, 6.884, 21.216], [4.137, 8.04, 21.217], [2.209, 9.197, 21.236], [0.287, 8.041, 21.211], [6.063, 9.197, 21.216], [4.136, 10.359, 21.233], [2.21, 11.513, 21.26], [0.287, 10.355, 21.234], [6.062, 11.514, 21.254], [4.138, 1.11, 21.262], [2.211, 2.26, 21.261], [0.284, 1.108, 21.263], [6.065, 2.26, 21.259], [4.138, 3.409, 21.262], [0.284, 3.411, 21.264]]}}, {"contact_face": "(10-10)", "contact_strains_percent": [4.5, -3.9], "area_angstrom2": 89.1, "formula": "Be123Ga48P54", "electron_barrier_eV": 0.9, "hole_barrier_eV": 1.33, "interface_energy_J_per_m2": 1.58, "k_mesh": [4, 2, 1], "largest_force_eV_per_angstrom": 0.07, "relaxation_settled": true, "thickest_mixed_layer_angstrom": 0.0, "contact_atoms": 123, "contact_atoms_over_3.6_angstrom_from_the_semiconductors": 73, "structure_from_the_learned_potential": {"lattice_angstrom": [[7.707, 0.0, 0.0], [0.0, 11.561, 0.0], [1.308, -1.219, 35.193]], "species": ["Be", "Be", "Be", "Be", "Be", "Be", "Be", "Be", "Be", "Be", "Be", "Be", "Be", "Be", "Be", "Be", "Be", "Be", "Be", "Be", "Be", "Be", "Be", "Be", "Be", "Be", "Be", "Be", "Be", "Be", "Be", "Be", "Be", "Be", "Be", "Be", "Be", "Be", "Be", "Be", "P", "P", "P", "P", "P", "P", "Ga", "Ga", "Ga", "Ga", "Ga", "Ga", "P", "P", "P", "P", "P", "P", "Ga", "Ga", "Ga", "Ga", "Ga", "Ga", "P", "P", "P", "P", "P", "P", "Ga", "Ga", "Ga", "Ga", "Ga", "Ga", "P", "P", "P", "P", "P", "P", "Ga", "Ga", "Ga", "Ga", "Ga", "Ga", "P", "P", "P", "P", "P", "P", "Ga", "Ga", "Ga", "Ga", "Ga", "Ga", "P", "P", "P", "P", "P", "P", "Ga", "Ga", "Ga", "Ga", "Ga", "Ga", "P", "P", "P", "P", "P", "P", "Ga", "Ga", "Ga", "Ga", "Ga", "Ga", "P", "P", "P", "P", "P", "P", "Ga", "Ga", "Ga", "Ga", "Ga", "Ga", "P", "P", "P", "P", "P", "P", "Be", "Be", "Be", "Be", "Be", "Be", "Be", "Be", "Be", "Be", "Be", "Be", "Be", "Be", "Be", "Be", "Be", "Be", "Be", "Be", "Be", "Be", "Be", "Be", "Be", "Be", "Be", "Be", "Be", "Be", "Be", "Be", "Be", "Be", "Be", "Be", "Be", "Be", "Be", "Be", "Be", "Be", "Be", "Be", "Be", "Be", "Be", "Be", "Be", "Be", "Be", "Be", "Be", "Be", "Be", "Be", "Be", "Be", "Be", "Be", "Be", "Be", "Be", "Be", "Be", "Be", "Be", "Be", "Be", "Be", "Be", "Be", "Be", "Be", "Be", "Be", "Be", "Be", "Be", "Be", "Be", "Be", "Be"], "cartesian_positions_angstrom": [[2.196, 7.579, -14.743], [0.842, 4.417, -14.73], [1.515, 0.23, -14.7], [2.906, 3.355, -14.671], [3.628, 10.685, -14.639], [4.345, 6.494, -14.644], [0.124, 8.649, -14.609], [7.138, 1.267, -14.604], [5.004, 2.337, -14.584], [6.452, 5.431, -14.587], [5.726, 9.666, -14.555], [1.522, 5.979, -13.494], [4.341, 0.686, -13.37], [0.106, 2.925, -13.389], [2.216, 1.802, -13.39], [7.088, 7.076, -13.364], [3.664, 4.872, -13.374], [2.9, 9.112, -13.35], [0.807, 10.252, -13.309], [4.998, 8.11, -13.267], [6.453, 11.223, -13.235], [5.718, 3.9, -13.128], [3.206, 7.023, -12.898], [2.532, 11.287, -12.778], [1.254, 7.97, -12.711], [1.863, 3.92, -12.692], [6.104, 1.765, -12.676], [0.485, 0.847, -12.683], [5.319, 6.036, -12.625], [7.547, 5.045, -12.564], [3.982, 2.67, -12.536], [4.564, 10.202, -12.488], [6.884, 9.1, -12.456], [1.893, 5.848, -11.431], [3.805, 8.239, -11.303], [4.084, 0.507, -11.288], [7.668, 3.322, -11.305], [3.883, 4.377, -11.283], [7.707, 10.975, -11.278], [7.425, 7.207, -11.256], [0.028, 1.471, -10.302], [3.852, 6.223, -10.234], [3.925, 10.067, -10.251], [3.924, 2.348, -10.256], [7.678, 5.339, -10.236], [7.569, 9.174, -10.215], [1.905, 9.644, -8.962], [1.951, 1.917, -8.946], [5.829, 1.905, -8.893], [5.744, 9.652, -8.788], [1.946, 5.767, -8.772], [5.752, 5.789, -8.766], [1.931, 11.556, -7.549], [1.905, 7.741, -7.52], [1.941, 3.811, -7.503], [5.811, 3.824, -7.491], [5.785, 0.022, -7.47], [5.752, 7.72, -7.447], [3.844, -0.007, -6.135], [3.868, 3.838, -6.126], [3.821, 7.703, -6.111], [0.019, 0.011, -6.135], [0.021, 3.86, -6.118], [-0.006, 7.721, -6.115], [3.854, 1.927, -4.769], [3.854, 5.781, -4.769], [3.854, 9.634, -4.769], [0.0, 1.927, -4.769], [0.0, 5.781, -4.769], [0.0, 9.634, -4.769], [5.781, 9.634, -3.406], [5.781, 1.927, -3.406], [5.781, 5.781, -3.406], [1.927, 9.634, -3.406], [1.927, 1.927, -3.406], [1.927, 5.781, -3.406], [5.781, 0.0, -2.044], [5.781, 3.854, -2.044], [5.781, 7.708, -2.044], [1.927, 0.0, -2.044], [1.927, 3.854, -2.044], [1.927, 7.708, -2.044], [0.0, 7.708, -0.681], [0.0, 0.0, -0.681], [0.0, 3.854, -0.681], [3.854, 7.708, -0.681], [3.854, 0.0, -0.681], [3.854, 3.854, -0.681], [0.0, 9.634, 0.681], [0.0, 1.927, 0.681], [0.0, 5.781, 0.681], [3.854, 9.634, 0.681], [3.854, 1.927, 0.681], [3.854, 5.781, 0.681], [1.927, 5.781, 2.044], [1.927, 9.634, 2.044], [1.927, 1.927, 2.044], [5.781, 5.781, 2.044], [5.781, 9.634, 2.044], [5.781, 1.927, 2.044], [1.927, 7.708, 3.406], [1.927, 0.0, 3.406], [1.927, 3.854, 3.406], [5.781, 7.708, 3.406], [5.781, 0.0, 3.406], [5.781, 3.854, 3.406], [3.854, 3.854, 4.769], [3.854, 7.708, 4.769], [3.854, 0.0, 4.769], [7.708, 3.854, 4.769], [7.708, 7.708, 4.769], [7.708, 0.0, 4.769], [3.841, 5.768, 6.143], [3.838, 9.642, 6.152], [3.876, 1.927, 6.175], [7.68, 5.77, 6.119], [7.699, 9.645, 6.132], [7.752, 1.928, 6.09], [1.893, 5.704, 7.469], [5.776, 9.717, 7.495], [1.903, 9.697, 7.509], [5.885, 1.969, 7.476], [5.769, 5.7, 7.502], [1.899, 1.908, 7.521], [1.763, 7.674, 8.773], [5.748, 7.696, 8.797], [5.871, 0.069, 8.863], [1.938, 3.831, 8.897], [5.88, 3.838, 8.94], [1.942, 11.562, 8.974], [3.746, 7.821, 9.885], [3.938, 0.804, 9.998], [3.889, 3.262, 10.093], [7.594, 7.649, 10.253], [0.016, 11.552, 10.384], [0.109, 3.819, 10.398], [7.335, 9.532, 11.667], [7.651, 5.836, 11.761], [0.113, 1.923, 11.877], [3.241, 8.352, 12.044], [4.014, 4.472, 12.109], [4.499, 11.509, 12.136], [5.348, 9.508, 12.597], [1.042, 7.948, 12.631], [5.817, 5.332, 12.733], [3.544, 6.38, 12.77], [5.97, 1.299, 12.813], [2.942, 10.355, 12.897], [1.353, 1.677, 13.787], [0.083, 9.912, 13.819], [0.716, 5.866, 13.846], [4.938, 3.647, 13.935], [7.04, 2.701, 13.965], [2.852, 4.694, 13.956], [3.551, 0.6, 14.019], [4.28, 7.991, 14.045], [5.58, 11.108, 14.149], [6.359, 6.954, 14.149], [2.144, 8.986, 14.316], [7.364, 0.539, 14.693], [1.745, 11.077, 14.68], [4.635, 5.866, 14.69], [1.072, 3.743, 14.699], [3.116, 2.665, 14.701], [6.678, 4.773, 14.734], [2.539, 6.837, 14.722], [5.986, 9.005, 14.773], [0.426, 7.917, 14.764], [5.312, 1.654, 14.804], [3.882, 10.033, 14.856], [0.369, 2.148, 15.927], [3.904, 4.235, 15.954], [2.46, 1.098, 15.986], [7.425, 6.337, 16.018], [1.78, 5.295, 16.005], [4.564, 0.061, 16.054], [6.696, 10.549, 16.074], [3.231, 8.422, 16.084], [1.022, 9.535, 16.075], [5.989, 3.208, 16.091], [5.282, 7.418, 16.097], [3.546, 6.329, 16.654], [4.949, 9.513, 16.691], [2.792, 10.558, 16.658], [4.206, 2.159, 16.641], [5.661, 5.309, 16.657], [7.041, 8.441, 16.669], [6.346, 1.092, 16.679], [0.044, 4.238, 16.653], [1.448, 7.401, 16.65], [0.71, 0.057, 16.65], [2.119, 3.199, 16.628], [4.237, 7.92, 18.01], [5.631, 11.081, 18.03], [3.527, 0.568, 17.979], [4.927, 3.728, 17.978], [6.35, 6.875, 18.027], [0.025, 10.03, 18.003], [7.05, 2.663, 18.016], [0.72, 5.832, 17.978], [2.12, 8.984, 18.029], [1.409, 1.626, 17.967], [2.84, 4.77, 17.973], [4.595, 5.821, 18.56], [5.985, 8.976, 18.623], [3.878, 10.025, 18.572], [5.283, 1.624, 18.599], [6.695, 4.762, 18.606], [0.381, 7.929, 18.624], [7.382, 0.566, 18.616], [1.08, 3.728, 18.589], [2.473, 6.878, 18.57], [1.768, 11.092, 18.585], [3.175, 2.664, 18.551], [5.29, 7.385, 19.948], [6.699, 10.541, 19.976], [4.586, 0.024, 19.935], [5.995, 3.184, 19.94], [7.383, 6.36, 19.964], [1.068, 9.51, 19.951], [0.379, 2.145, 19.932], [1.741, 5.326, 19.916], [3.164, 8.472, 19.926], [2.473, 1.108, 19.902], [3.911, 4.224, 19.887]]}, "structure_relaxed_in_r2scan": {"lattice_angstrom": [[7.707, 0.0, 0.0], [0.0, 11.561, 0.0], [1.303, -1.227, 35.194]], "species": ["Be", "Be", "Be", "Be", "Be", "Be", "Be", "Be", "Be", "Be", "Be", "Be", "Be", "Be", "Be", "Be", "Be", "Be", "Be", "Be", "Be", "Be", "Be", "Be", "Be", "Be", "Be", "Be", "Be", "Be", "Be", "Be", "Be", "Be", "Be", "Be", "Be", "Be", "Be", "Be", "P", "P", "P", "P", "P", "P", "Ga", "Ga", "Ga", "Ga", "Ga", "Ga", "P", "P", "P", "P", "P", "P", "Ga", "Ga", "Ga", "Ga", "Ga", "Ga", "P", "P", "P", "P", "P", "P", "Ga", "Ga", "Ga", "Ga", "Ga", "Ga", "P", "P", "P", "P", "P", "P", "Ga", "Ga", "Ga", "Ga", "Ga", "Ga", "P", "P", "P", "P", "P", "P", "Ga", "Ga", "Ga", "Ga", "Ga", "Ga", "P", "P", "P", "P", "P", "P", "Ga", "Ga", "Ga", "Ga", "Ga", "Ga", "P", "P", "P", "P", "P", "P", "Ga", "Ga", "Ga", "Ga", "Ga", "Ga", "P", "P", "P", "P", "P", "P", "Ga", "Ga", "Ga", "Ga", "Ga", "Ga", "P", "P", "P", "P", "P", "P", "Be", "Be", "Be", "Be", "Be", "Be", "Be", "Be", "Be", "Be", "Be", "Be", "Be", "Be", "Be", "Be", "Be", "Be", "Be", "Be", "Be", "Be", "Be", "Be", "Be", "Be", "Be", "Be", "Be", "Be", "Be", "Be", "Be", "Be", "Be", "Be", "Be", "Be", "Be", "Be", "Be", "Be", "Be", "Be", "Be", "Be", "Be", "Be", "Be", "Be", "Be", "Be", "Be", "Be", "Be", "Be", "Be", "Be", "Be", "Be", "Be", "Be", "Be", "Be", "Be", "Be", "Be", "Be", "Be", "Be", "Be", "Be", "Be", "Be", "Be", "Be", "Be", "Be", "Be", "Be", "Be", "Be", "Be"], "cartesian_positions_angstrom": [[2.198, 7.59, -14.757], [0.854, 4.414, -14.76], [1.537, 0.222, -14.72], [2.904, 3.371, -14.706], [3.617, 10.71, -14.679], [4.361, 6.5, -14.684], [0.134, 8.649, -14.649], [7.144, 1.274, -14.617], [5.011, 2.34, -14.597], [6.455, 5.441, -14.617], [5.731, 9.675, -14.57], [1.534, 5.973, -13.528], [4.336, 0.691, -13.372], [0.138, 2.918, -13.387], [2.221, 1.808, -13.417], [7.13, 7.072, -13.378], [3.651, 4.888, -13.367], [2.907, 9.134, -13.344], [0.837, 10.234, -13.3], [5.011, 8.112, -13.274], [6.469, 11.219, -13.245], [5.739, 3.896, -13.16], [3.22, 7.029, -12.948], [2.539, 11.305, -12.803], [1.276, 7.963, -12.759], [1.885, 3.916, -12.678], [6.118, 1.755, -12.695], [0.519, 0.822, -12.75], [5.352, 6.043, -12.672], [7.558, 5.041, -12.624], [3.982, 2.687, -12.578], [4.588, 10.221, -12.503], [6.892, 9.091, -12.492], [1.947, 5.801, -11.504], [3.803, 8.195, -11.311], [4.041, 0.488, -11.3], [7.712, 3.364, -11.305], [3.8, 4.343, -11.273], [7.658, 11.021, -11.3], [7.514, 7.231, -11.275], [-0.013, 1.503, -10.301], [3.856, 6.204, -10.222], [3.935, 10.04, -10.263], [3.926, 2.326, -10.251], [7.665, 5.367, -10.225], [7.569, 9.214, -10.224], [1.905, 9.647, -8.99], [1.942, 1.915, -8.968], [5.82, 1.912, -8.877], [5.746, 9.642, -8.795], [1.93, 5.781, -8.782], [5.759, 5.778, -8.766], [1.926, 11.557, -7.556], [1.904, 7.756, -7.514], [1.932, 3.812, -7.508], [5.802, 3.824, -7.467], [5.776, 0.015, -7.466], [5.753, 7.715, -7.442], [3.836, -0.01, -6.144], [3.858, 3.837, -6.133], [3.821, 7.701, -6.119], [0.014, 0.011, -6.146], [0.019, 3.86, -6.122], [-0.008, 7.722, -6.123], [3.854, 1.927, -4.769], [3.854, 5.781, -4.769], [3.854, 9.634, -4.769], [0.0, 1.927, -4.769], [0.0, 5.781, -4.769], [0.0, 9.634, -4.769], [5.781, 9.634, -3.406], [5.781, 1.927, -3.406], [5.781, 5.781, -3.406], [1.927, 9.634, -3.406], [1.927, 1.927, -3.406], [1.927, 5.781, -3.406], [5.781, 0.0, -2.044], [5.781, 3.854, -2.044], [5.781, 7.708, -2.044], [1.927, 0.0, -2.044], [1.927, 3.854, -2.044], [1.927, 7.708, -2.044], [0.0, 7.708, -0.681], [0.0, 0.0, -0.681], [0.0, 3.854, -0.681], [3.854, 7.708, -0.681], [3.854, 0.0, -0.681], [3.854, 3.854, -0.681], [0.0, 9.634, 0.681], [0.0, 1.927, 0.681], [0.0, 5.781, 0.681], [3.854, 9.634, 0.681], [3.854, 1.927, 0.681], [3.854, 5.781, 0.681], [1.927, 5.781, 2.044], [1.927, 9.634, 2.044], [1.927, 1.927, 2.044], [5.781, 5.781, 2.044], [5.781, 9.634, 2.044], [5.781, 1.927, 2.044], [1.927, 7.708, 3.406], [1.927, 0.0, 3.406], [1.927, 3.854, 3.406], [5.781, 7.708, 3.406], [5.781, 0.0, 3.406], [5.781, 3.854, 3.406], [3.854, 3.854, 4.769], [3.854, 7.708, 4.769], [3.854, 0.0, 4.769], [7.708, 3.854, 4.769], [7.708, 7.708, 4.769], [7.708, 0.0, 4.769], [3.837, 5.771, 6.14], [3.835, 9.642, 6.145], [3.876, 1.929, 6.167], [7.68, 5.772, 6.118], [7.694, 9.644, 6.129], [7.754, 1.93, 6.082], [1.89, 5.709, 7.478], [5.769, 9.712, 7.494], [1.899, 9.693, 7.51], [5.886, 1.97, 7.471], [5.764, 5.71, 7.502], [1.901, 1.911, 7.52], [1.742, 7.682, 8.78], [5.742, 7.703, 8.799], [5.875, 0.07, 8.846], [1.932, 3.832, 8.895], [5.889, 3.844, 8.922], [1.936, 11.565, 8.958], [3.732, 7.847, 9.893], [3.938, 0.785, 9.996], [3.898, 3.266, 10.081], [7.574, 7.656, 10.281], [0.008, 11.559, 10.39], [0.102, 3.809, 10.414], [7.353, 9.554, 11.681], [7.655, 5.827, 11.753], [0.095, 1.908, 11.887], [3.213, 8.313, 12.068], [4.039, 4.461, 12.109], [4.512, 11.478, 12.107], [5.39, 9.537, 12.618], [1.059, 7.832, 12.686], [5.823, 5.358, 12.764], [3.676, 6.375, 12.803], [5.924, 1.299, 12.86], [2.983, 10.342, 12.915], [1.344, 1.675, 13.793], [0.064, 9.92, 13.827], [0.676, 5.829, 13.886], [4.932, 3.628, 13.953], [7.035, 2.698, 14.003], [2.846, 4.695, 13.941], [3.577, 0.623, 14.021], [4.296, 7.984, 14.077], [5.587, 11.108, 14.21], [6.326, 6.947, 14.191], [2.132, 8.996, 14.341], [7.377, 0.518, 14.694], [1.743, 11.081, 14.647], [4.616, 5.863, 14.697], [1.077, 3.746, 14.698], [3.101, 2.674, 14.71], [6.67, 4.757, 14.755], [2.507, 6.84, 14.681], [5.992, 9.003, 14.773], [0.402, 7.917, 14.758], [5.301, 1.659, 14.818], [3.888, 10.036, 14.865], [0.383, 2.137, 15.93], [3.892, 4.235, 15.955], [2.473, 1.084, 15.999], [7.42, 6.33, 16.035], [1.783, 5.29, 16.022], [4.567, 0.059, 16.078], [6.688, 10.556, 16.107], [3.237, 8.419, 16.091], [1.022, 9.533, 16.087], [5.982, 3.206, 16.112], [5.282, 7.414, 16.121], [3.533, 6.331, 16.654], [4.931, 9.524, 16.693], [2.813, 10.537, 16.649], [4.2, 2.165, 16.632], [5.648, 5.307, 16.646], [7.042, 8.433, 16.679], [6.348, 1.092, 16.672], [0.046, 4.227, 16.645], [1.448, 7.399, 16.627], [0.708, 0.059, 16.651], [2.118, 3.195, 16.62], [4.241, 7.919, 18.015], [5.63, 11.078, 18.044], [3.527, 0.569, 17.974], [4.931, 3.723, 17.988], [6.344, 6.872, 18.034], [0.028, 10.023, 18.012], [7.049, 2.662, 18.019], [0.732, 5.828, 17.98], [2.123, 8.976, 18.027], [1.414, 1.618, 17.97], [2.838, 4.766, 17.969], [4.595, 5.82, 18.552], [5.987, 8.973, 18.617], [3.87, 10.027, 18.585], [5.283, 1.622, 18.582], [6.696, 4.758, 18.598], [0.381, 7.93, 18.616], [7.394, 0.559, 18.612], [1.08, 3.726, 18.567], [2.484, 6.868, 18.561], [1.776, 11.086, 18.56], [3.176, 2.664, 18.551], [5.294, 7.382, 19.959], [6.695, 10.542, 19.989], [4.583, 0.03, 19.942], [5.994, 3.176, 19.955], [7.389, 6.357, 19.967], [1.07, 9.511, 19.957], [0.381, 2.143, 19.94], [1.754, 5.315, 19.902], [3.173, 8.465, 19.922], [2.477, 1.1, 19.884], [3.912, 4.227, 19.872]]}}], "notes_on_the_results": {"notes": ["in cells 1 and 3 the two interfaces together are rich in the semiconductor's anions, as the search could choose among a face's endings and add atoms; a real contact with fewer to draw on could have another barrier", "the chemical potentials given are in the middle of the range that the two crystals allow; the search could add or remove atoms at those, as if from a reservoir, and the interface energy includes what that gained; had the two crystals been their only source, with pure elements left over, the same cells would give about 1.8 J/m², or less if those elements reacted in turn"]}, "run_times": ["structure search with the learned potential PET-MAD, 8 runs (175 to 263 atoms): 820 to 1,903 s each on 16 vCPUs (AMD EPYC, Intel Xeon).", "r²SCAN relaxation in our DFT code, 3 runs (225 to 257 atoms): 182 to 237 s each on 16 vCPUs (AMD EPYC, Intel Xeon).", "r²SCAN single point in our DFT code (226 atoms): 1,835 s on 16 vCPUs (Intel Xeon).", "r²SCAN single point in our DFT code, 2 runs (225 to 257 atoms): 122 to 278 s each on 16 vCPUs (AMD EPYC, Intel Xeon)."]}